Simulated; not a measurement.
{"formula": "SnTa3S6", "space_group": "P6_3/mcm", "property": "Raman spectrum", "method": {"name": "harmonic modes at Γ, from force constants by perturbation theory in r²SCAN", "program": "The DFT code, with our own scripts for the modes and their symmetries", "known_error": "In our tests on 8 metals, half of 23 measured Raman lines were met within 2.1%, but three were 13 to 15% off."}, "notes": ["Only a few kinds of bond are examined in naming a mode's motion, so it may also stretch others.", "The lines' areas aren't calculated.", "The k-points can move a metal's low modes far: in our tests a denser mesh raised one by half in one metal, and made a large imaginary one real in another.", "The values leave out spin–orbit coupling."], "caution": "Some of these results are doubtful; see the notes after them.", "values": {"lines_allowed_by_symmetry": 11, "strongest_line_cm-1": null, "strongest_line_percent_of_area": null, "strongest_line_efficiency_1e-9_per_cm_per_sr": null, "total_efficiency_1e-9_per_cm_per_sr": null, "lines": [{"frequency_cm-1": 33, "symmetry": "E2g", "kinetic_energy_and_motion": "Ta 75%, S 25%"}, {"frequency_cm-1": 125, "symmetry": "E2g", "kinetic_energy_and_motion": "Ta 90%"}, {"frequency_cm-1": 148, "symmetry": "E2g", "kinetic_energy_and_motion": "Ta 93%"}, {"frequency_cm-1": 262, "symmetry": "E1g", "kinetic_energy_and_motion": "S 100%; stretches Ta–S"}, {"frequency_cm-1": 294, "symmetry": "E1g", "kinetic_energy_and_motion": "S 100%; stretches Ta–S"}, {"frequency_cm-1": 320, "symmetry": "E2g", "kinetic_energy_and_motion": "S 79%, Ta 21%; stretches Ta–S"}, {"frequency_cm-1": 322, "symmetry": "A1g", "kinetic_energy_and_motion": "S 100%; stretches Ta–S"}, {"frequency_cm-1": 330, "symmetry": "E2g", "kinetic_energy_and_motion": "S 86%; stretches Ta–S"}, {"frequency_cm-1": 340, "symmetry": "E1g", "kinetic_energy_and_motion": "S 100%; stretches Ta–S"}, {"frequency_cm-1": 363, "symmetry": "E2g", "kinetic_energy_and_motion": "S 93%; stretches Ta–S"}, {"frequency_cm-1": 379, "symmetry": "A1g", "kinetic_energy_and_motion": "S 100%; stretches Ta–S"}], "optical_modes_by_where_symmetry_allows_them": {"Raman": "2A1g + 3E1g + 6E2g", "infrared": "4A2u + 6E1u", "neither Raman nor infrared": "2A1u + A2g + 2B1g + 3B1u + 4B2g + B2u + 4E2u"}}, "structure": {"cell": {"a": 5.791, "c": 14.584}, "sites": [["Sn", "2b", 0, 0, 0], ["Ta", "2a", 0, 0, 0.25], ["Ta", "4c", "1/3", "2/3", 0.25], ["S", "12k", 0.3351, 0, 0.1436]], "relaxed_in": "r²SCAN", "starting_structure": "a calculated one from the Materials Project"}, "ground_state": {"method": "r²SCAN", "program": "dft", "energy_above_hull_meV_per_atom": 0, "magnetic_order": "none"}, "notes_on_the_results": {"notes": ["In r²SCAN the crystal has no gap, so any laser would be in resonance.", "A separate calculation of its harmonic spectrum, by frozen waves, found no imaginary mode at its own wavevectors."]}, "run_times": {"this_property": ["r²SCAN DFPT Γ-point phonons with their ground state (20 atoms, 324 k-points): 29 min on 16 vCPUs (AMD EPYC)."]}}